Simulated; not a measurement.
{"formula": "LiCuVO4", "space_group": "Imma", "property": "refractive index and optical absorption", "method": {"name": "r²SCAN by independent particles, moved to HSE06's gap, without excitons, local fields, phonons or spin–orbit coupling", "program": "dft", "known_error": "We have no test on magnets, and in our tests on 54 other crystals with direct gaps over 1.2 eV, it missed the refractive index measured below the gap by 3% on average."}, "notes": ["The onsets share the error of HSE06's gap. In our tests on nine magnetic oxides of copper, HSE06's gap was always wider than the measured one, by 1.4 eV on average.", "The remaining notes are on the crystal's structure and ground state.", "r²SCAN can choose the wrong magnetic order, or give one to a crystal that really has none."], "caution": "Some of these results are doubtful; see the notes after them.", "values": {"refractive_index_at_long_wavelengths": 2.11, "electronic_permittivity": 4.45, "refractive_index_at_589_nm": 2.17, "refractive_index_at_589_nm_by_polarisation": {"along a": 2.19, "along b": 2.26, "along c": 2.07}, "birefringence_at_long_wavelengths": 0.164, "birefringence_at_589_nm": 0.186, "abbe_number": 24, "onset_of_direct_absorption_at_1_per_μm_eV": 3.78, "onset_above_band_gap_eV": 0.46, "onset_of_direct_absorption_at_10_per_μm_eV": 4.05, "direct_absorption_at_589_nm_per_μm": 0, "efficiency_of_an_ideal_solar_cell_0.5_μm_thick_by_direct_absorption_percent": 0.6}, "structure": {"cell": {"a": 5.638, "b": 5.739, "c": 8.764}, "sites": [["Li", "4c", 0.25, 0.25, 0.25], ["Cu", "4a", 0, 0, 0], ["V", "4e", 0, 0.25, 0.6164], ["O", "8h", 0, 0.0137, 0.7269], ["O", "8i", 0.2366, 0.25, -0.001]], "relaxed_in": "r²SCAN", "starting_structure": "a measured one from the Crystallography Open Database"}, "ground_state": {"method": "r²SCAN", "program": "dft", "energy_above_hull_meV_per_atom": 5, "magnetic_order": "antiferromagnetic"}, "notes_on_the_results": {"notes": ["Every transition is moved up by 2.37 eV, which makes the least direct gap 3.46 eV, as in HSE06. The band gap in HSE06 is 3.32 eV, and without phonons nothing is absorbed between the two.", "The transition across r²SCAN's least direct gap is forbidden or nearly so: its Kane energy 2|p|²/m is under 0.01 eV. No transition at that point up to 3.0 eV higher has a mean Kane energy of 1 eV.", "Direct absorption that is under 1 per μm, but can still matter in a thick piece, begins at the least direct gap of 3.46 eV.", "Some polarisation reaches 1 per μm at 3.74 eV, and at 3.83 eV all of them do, a spread of 0.09 eV. By axis, it is first reached at 3.83 eV along a, 3.78 eV along b and 3.76 eV along c.", "Up to 10 eV, the mean ε₂, smoothed, has peaks of 1.7 at 4.2 eV, 4.6 at 5.6 eV, 7.3 at 7.2 eV and 5.2 at 9.0 eV.", "The shift exceeds the gap that it corrects, so the strength of the absorption near the edge is uncertain. Where that absorption is strong, the index is uncertain too, even at long wavelengths. In a magnet one shift for all transitions is crude, and those within an ion's own shell, which colour many such crystals, are missing.", "The order of its spins splits polarisations that the given structure makes alike, so the spread of the onsets is unsure, and the birefringence may owe something to that order.", "The remaining notes are on the crystal's structure and ground state.", "Learned potentials relaxed some other structures of this formula and put them higher, and DFT didn't calculate them, so one may still be lower.", "Without a U, the gap in r²SCAN of a compound with moments on an open d shell can be several times too narrow."]}, "run_times": {"this_property": ["HSE06 single point with band energies (28 atoms, 24 k-points, bands at 3 k-points, spin-polarised): 81 s on 16 vCPUs (AMD EPYC).", "r²SCAN single point with independent-particle optics, 2 runs (28 atoms, 192 k-points, spin-polarised): 1.7 min (1 k-point for the optics, 54 empty bands) and 37 min (89 empty bands) on 16 vCPUs.", "Together these used 11 vCPU-hours."]}}